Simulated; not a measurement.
{"formula": "BaPuTiO6", "space_group": "P-31c", "property": "Bader charges", "method": {"name": "r²SCAN+U (U = 1 eV on Pu and 1.4 eV on Ti), with Bader's analysis of the density", "program": "our DFT code", "known_error": "In our tests on over 100 crystals, our DFT code's and VASP's mean charges of an element differed by 0.01 e in the median, and by about 0.3 e at most, in perchlorates, where our DFT code's match a calculation with all the electrons."}, "notes": ["A Bader charge is not an oxidation state: in a salt it's usually smaller, and in an alloy it also counts how the atoms share the space.", "Our own script averages the atoms' charges, and gives any maximum of the density on a bond between two like atoms of a non-metal or metalloid to those atoms.", "The values leave out spin–orbit coupling.", "The remaining notes are on the crystal's structure and ground state.", "With spin–orbit coupling a gap in r²SCAN+U is usually too narrow, so it needn't be nearer the real one than the gap without.", "r²SCAN+U can choose the wrong magnetic order, or give one to a crystal that really has none."], "caution": "The crystal's structure or ground state is in some doubt; see the notes after the results.", "values": {"mean_charges_e": {"Ba": 1.71, "Pu": 2.66, "Ti": 2.35, "O": -1.12}, "mean_basin_volumes_Å3": {"Ba": 26.0, "Pu": 14.2, "Ti": 7.0, "O": 16.2}}, "structure": {"cell": {"a": 5.424, "c": 11.354}, "sites": [["Ba", "2b", 0, 0, 0], ["Pu", "2c", "1/3", "2/3", 0.25], ["Ti", "2d", "2/3", "1/3", 0.25], ["O", "12i", 0.0117, 0.3892, 0.6529]], "relaxed_in": "r²SCAN+U (U = 1 eV on Pu and 1.4 eV on Ti)", "starting_structure": "a calculated one from the Alexandria database"}, "ground_state": {"method": "r²SCAN+U", "program": "our DFT code", "energy_above_hull_meV_per_atom": 93, "magnetic_order": "ferromagnetic", "kind_of_order_is_decided_in_this_method": false}, "notes_on_the_results": {"notes": ["The remaining notes are on the crystal's structure and ground state.", "The ground state's moments on plutonium are the spins alone, without the orbital moments that spin–orbit coupling brings. The real moments on plutonium, and their order, may be quite different, or they may vanish.", "The magnetic order is undecided, since the lowest states are too close to rank with confidence.", "The gap depends on the order: in r²SCAN+U and on the same k-points, another state, with opposed spins and no net moment, has a gap that is 0.09 eV wider."]}, "run_times": {"this_property": ["Our DFT code, r²SCAN+U single point with Bader charges (18 atoms, 196 k-points, spin-polarised): 27 s on 16 vCPUs (Intel Xeon)."]}}